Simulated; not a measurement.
{"formula": "CuAl3As2Se2", "space_group": "P-4m2", "property": "point defect", "of": {"defect": "Se on As's site"}, "method": {"name": "DD-RSH-CAM supercell at one k-point, with the atoms held where r²SCAN left them after a search in PBEsol, and corrected for its size", "program": "VASP 6.6.1, with our DFT code for the band gap and the permittivities, and pydefect 0.10.1 for the correction", "known_error": "This sort of defect wasn't checked systematically, but donors' levels deeper than 0.1 eV were 0.4 eV from measured ones on average, and anion vacancies' 0.2 eV."}, "notes": ["Charges from +1 to −1 were calculated, in a supercell of 64 atoms whose images lie 11.2 Å apart. There, at one mean-value k-point, away from Γ, VASP relaxed nine defect structures with PBEsol, and then, with r²SCAN, the best at each charge that the defect held. A relaxation stops, often at its first step in the second functional, once it is predicted to gain under 4 meV more in the first or 8 meV in the second, and that gain is counted. One that runs out of steps may have up to 50 meV left. The size correction (after Kumagai and Oba) uses a static permittivity of 9.4 to 9.7 by axis.", "Only the nearest neighbours are listed, so longer bonds may be left out.", "The remaining notes are on the crystal's structure and ground state.", "r²SCAN puts Cu's and Ag's filled d levels too high, so such a compound's gap is typically 0.6 to 1.1 eV too narrow, and can close."], "caution": "Some of these results are doubtful; see the notes after them.", "values": {"host_band_gap_eV": 2.44, "stable_charges": [1, -1], "further_charges_may_be_stable": true, "transition_levels": [{"charges": "+1/-1", "above_valence_band_eV": 2.33, "below_conduction_band_eV": 0.1}]}, "structure": {"cell": {"a": 3.972, "c": 11.271}, "sites": [["Cu", "1a", 0, 0, 0], ["Al", "1d", 0, 0, 0.5], ["Al", "2f", 0.5, 0.5, 0.2469], ["As", "2g", 0, 0.5, 0.3728], ["Se", "2g", 0, 0.5, 0.8779]], "relaxed_in": "r²SCAN", "starting_structure": "a calculated one, made by putting other elements into a structure from the Materials Project or the Crystallography Open Database and relaxing it with the learned potential PET-OMat"}, "ground_state": {"method": "r²SCAN", "program": "our DFT code", "energy_above_hull_meV_per_atom": 10, "magnetic_order": "none"}, "notes_on_the_results": {"notes": ["VASP then ran DD-RSH-CAM on two of the defect's structures and on the perfect cell, with the atoms held. Those are the states that were stable in r²SCAN or might become so, and the hybrid hasn't tested any other charge. The valence-band top is the perfect cell's highest level, moved by r²SCAN's step from its k-point to the true top, and the gap of 2.4 eV is DD-RSH-CAM's by our DFT code. DD-RSH-CAM's share of exact exchange falls from 100% at short range to 13% at long range, which is the inverse of the crystal's electronic permittivity, and is half way between at 0.4 Å. In our tests DD-RSH-CAM gives Cu₂O its measured gap, but makes those of CuCl, CuBr and CuI 0.5 to 0.8 eV too wide.", "As the Fermi level rises through the gap, the defect's charge goes from +1 to −1. (+1/−1) lies 2.33 eV above the valence-band top and 0.10 eV below the conduction-band bottom. It takes more than one electron at once, but there the charge 0 lies 0.05 eV higher by a hydrogen-like estimate, so near that a negative U isn't shown.", "Counting from the valence-band top, the study from r²SCAN's energies, in HSE06's gap of 2.0 eV, has (+1/−1) at 1.94 eV. That puts (+1/−1) 0.09 eV below HSE06's conduction-band bottom.", "At a charge of +1, it has 4 Al at 2.54 Å, where As had 4 Al at 2.45 Å. At a charge of −1, it has 3 Al at 2.45 Å, where As had 4 Al at 2.45 Å (of which 1 Al is now 3.73 Å away), and one Al atom has moved 1.3 Å away from the defect's site.", "The level (+1/−1) lies so near the conduction-band bottom that the charge −1 may not be stable."]}, "run_times": {"this_property": ["Our DFT code, r²SCAN DFPT permittivity and Born charges with their ground state (8 atoms, 128 k-points, further k-points of its own for the field's response): 95 s on 4 vCPUs (Intel Xeon 6975P-C).", "Our DFT code, RPA@r²SCAN dielectric matrix at one q-point with its ground state (8 atoms, 4 k-points, 742 empty bands, 150 eV screening cutoff): 11 s on 16 vCPUs (AMD EPYC).", "Our DFT code, DD-RSH-CAM single point (8 atoms, 147 k-points): 43 s on 16 vCPUs (AMD EPYC).", "Our DFT code, DD-RSH-CAM's screened stand-in single point with band energies (8 atoms, 147 k-points, bands at 3 k-points): 1.9 min on 16 vCPUs (AMD EPYC).", "Our DFT code, r²SCAN single point (8 atoms, 50 k-points): 8 s on 4 vCPUs (AMD EPYC).", "Our DFT code, HSE06 single point with band energies (8 atoms, 147 k-points, bands at 3 k-points): 88 s on 16 vCPUs (AMD EPYC).", "Our DFT code, r²SCAN single point with band energies (8 atoms, 150 k-points, bands at 4 k-points): 13 s on 4 vCPUs (AMD EPYC).", "Our DFT code, r²SCAN DFPT Γ-point phonons, permittivity and Born charges with their ground state (8 atoms, 128 k-points, further k-points of its own for the field's response): 41 s on 16 vCPUs (AMD EPYC).", "pydefect, finite-size charge corrections, 10 runs: 2 to 3 s each on 4 vCPUs (AMD EPYC), summing to 24 s.", "Its runs, timed or not, include those on the perfect crystal, and the semilocal search for the defect's structures."]}}